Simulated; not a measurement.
{"material": "β-Al₀.₅Ga₁.₅O₃/β-Al₁.₂₅In₀.₅Ga₀.₂₅O₃ on β-Al₀.₅Ga₁.₅O₃(001)", "family": "junctions of β-Ga₂O₃'s alloys", "design": {"substrate": "beta-Al0.5Ga1.5O3", "face": "001", "first": "beta-Al0.5Ga1.5O3", "second": "beta-Al1.25In0.5Ga0.25O3"}, "junction": "β-Al₀.₅Ga₁.₅O₃/β-Al₁.₂₅In₀.₅Ga₀.₂₅O₃ on β-Al₀.₅Ga₁.₅O₃(001)", "structure": "β-gallia", "substrate": "β-Al₀.₅Ga₁.₅O₃", "face": "(001)", "method": {"program": "dft", "version": "0.2.0 for most permittivities and relaxations of superlattices", "settings": "PAW at 520 eV. Each layer is relaxed in r²SCAN as a strained bulk crystal. Its band edges are those of a dielectric-dependent hybrid, which is PBE0 with its share of exact exchange set once to the inverse of the layer's electronic permittivity in r²SCAN. r²SCAN adds the shifts from a finer k-mesh and from spin–orbit coupling. The potentials at the atoms of an r²SCAN superlattice line up the two layers, whose middles are held while the interfaces relax, and the barriers are the mean of its two interfaces'."}, "check_against_measurements": {"summary": "The barrier for electrons was compared with 10 measured junctions of β-(Al,Ga)₂O₃ on β-Ga₂O₃ (Bhuiyan et al., 2020, 2021 and 2023; Wakabayashi et al., 2018), each a valence offset from photoemission plus measured gaps, with up to 52% Al, which was rounded to eighths. Its mean error was 0.07 eV in a value and 0.12 eV in a change between two junctions, but nine of the ten come from one laboratory and are uncertain by 0.15 to 0.2 eV, and four are on (100), which isn't offered here since its calculated value depends by up to 0.2 eV on where the alloy's cell is cut. The barrier for holes, on which the type of alignment rests, failed its check, and the face's effect, alloys with In or more Al, other substrates and the gaps are unchecked.", "properties": {"barrier for electrons": {"bar": "met", "least_change_taken_as_resolved": "0.2 eV"}}, "failed": {"barrier for holes": "an error in a change of 0.133 eV, against a bar of 0.06 and 0.125 for predicting no change"}}, "warnings": "An alloy is one small ordered cell, the interfaces are undoped, and the atoms don't vibrate. Whether a layer could be grown, or would relax its strain, separate or take another structure, is untested.", "definitions": "The barrier for electrons is the second layer's conduction edge less the first's, and that for holes is the first's valence edge less the second's. Of the four methods, the last is the result, and the only one that the check against measurements speaks of. The substrate only sets the lattice in the plane. Strain is positive under tension, against a lattice that in an alloy is interpolated linearly between calculated ones.", "barriers_from_the_first_layer_into_the_second_eV": {"r²SCAN": {"electrons": 0.056, "holes": -0.126}, "HSE06": {"electrons": -0.021, "holes": -0.12}, "dielectric-dependent hybrid": {"electrons": 0.039, "holes": 0.016}, "that hybrid with spin–orbit coupling": {"electrons": 0.039, "holes": 0.016}}, "calculated_alignment": "between straddling and staggered, as one barrier is under 0.1 eV", "layers": [{"material": "β-Al₀.₅Ga₁.₅O₃", "is_an_ordered_model_of_an_alloy": true, "strains_along_the_cell_vectors_in_the_plane_percent": [0.0, 0.0], "principal_strains_in_the_plane_percent": [0.0, 0.0], "strain_along_the_growth_percent": -0.04, "mean_bonds_A": {"Al–O": 1.941, "Ga–O": 1.989, "Ga–O in tetrahedra": 1.843}, "electronic_permittivity_r2scan": 3.56, "share_of_exact_exchange": 0.281, "orbitals_of_the_edges_r2scan": {"valence": {"O 2p": 0.984, "Ga 3d": 0.011}, "conduction": {"O 2s": 0.307, "O 2p": 0.046, "Al 3s": 0.075, "Ga 4s": 0.56, "Ga 4p": 0.012}}, "gap_eV": {"r²SCAN": 3.371, "HSE06": 4.501, "dielectric-dependent hybrid": 5.546, "that hybrid with spin–orbit coupling": 5.547}, "structure_before_relaxing_A": {"symbols": ["O", "O", "O", "O", "O", "O", "O", "O", "O", "O", "O", "O", "Al", "Ga", "Al", "Ga", "Ga", "Ga", "Ga", "Ga"], "cell": [[12.142, 0.0, 0.0], [0.0, 3.007, 0.0], [-1.381025, 0.0, 5.593022]], "positions": [[1.851517, 0.0, 0.615232], [7.922517, 1.5035, 0.615232], [5.667508, 0.0, 1.437407], [11.738508, 1.5035, 1.437407], [9.437926, 0.0, 2.44415], [3.366926, 1.5035, 2.44415], [1.323049, 0.0, 3.148871], [7.394049, 1.5035, 3.148871], [5.093466, 0.0, 4.155615], [-0.977534, 1.5035, 4.155615], [8.909457, 0.0, 4.977789], [2.838457, 1.5035, 4.977789], [7.580078, 0.0, 1.756209], [1.509078, 1.5035, 1.756209], [3.180897, 0.0, 3.836813], [9.251897, 1.5035, 3.836813], [10.76611, 0.0, 1.146569], [4.69511, 1.5035, 1.146569], [-0.005135, 0.0, 4.446452], [6.065865, 1.5035, 4.446452]]}, "structure_after_relaxing_A": {"symbols": ["O", "O", "O", "O", "O", "O", "O", "O", "O", "O", "O", "O", "Al", "Ga", "Al", "Ga", "Ga", "Ga", "Ga", "Ga"], "cell": [[12.142, 0.0, 0.0], [0.0, 3.007, 0.0], [-1.398956, 0.0, 5.590977]], "positions": [[1.877135, 0.0, 0.618716], [7.864359, 1.5035, 0.645407], [5.711244, -0.0, 1.439078], [11.747509, 1.5035, 1.44477], [9.363548, 0.0, 2.403462], [3.390356, 1.5035, 2.484016], [1.379497, -0.0, 3.187515], [7.352688, 1.5035, 3.106961], [5.0318, 0.0, 4.151899], [-1.004464, 1.5035, 4.146208], [8.865909, -0.0, 4.972262], [2.878685, 1.5035, 4.94557], [7.536525, -0.0, 1.753501], [1.518086, 1.5035, 1.78047], [3.20652, 0.0, 3.837476], [9.224958, 1.5035, 3.810507], [10.737857, 0.0, 1.147074], [4.699772, 1.5035, 1.14132], [0.005188, -0.0, 4.443904], [6.043272, 1.5035, 4.449657]]}}, {"material": "β-Al₁.₂₅In₀.₅Ga₀.₂₅O₃", "is_an_ordered_model_of_an_alloy": true, "strains_along_the_cell_vectors_in_the_plane_percent": [-1.6, -1.47], "principal_strains_in_the_plane_percent": [-1.6, -1.47], "strain_along_the_growth_percent": 1.53, "mean_bonds_A": {"In–O": 2.127, "Al–O": 1.959, "Al–O in tetrahedra": 1.776, "Ga–O in tetrahedra": 1.817}, "electronic_permittivity_r2scan": 3.32, "share_of_exact_exchange": 0.301, "orbitals_of_the_edges_r2scan": {"valence": {"O 2s": 0.005, "O 2p": 0.97, "Al 3p": 0.017}, "conduction": {"O 2s": 0.273, "O 2p": 0.12, "In 5s": 0.273, "In 5p": 0.023, "Al 3s": 0.165, "Al 3p": 0.009, "Ga 4s": 0.137}}, "gap_eV": {"r²SCAN": 3.3, "HSE06": 4.36, "dielectric-dependent hybrid": 5.601, "that hybrid with spin–orbit coupling": 5.603}, "structure_before_relaxing_A": {"symbols": ["O", "O", "O", "O", "O", "O", "O", "O", "O", "O", "O", "O", "In", "Al", "In", "Al", "Al", "Al", "Al", "Ga"], "cell": [[12.142, 0.0, 0.0], [0.0, 3.007, 0.0], [-1.314685, 0.0, 5.700426]], "positions": [[1.858815, 0.0, 0.627047], [7.929815, 1.5035, 0.627047], [5.684558, 0.0, 1.465009], [11.755558, 1.5035, 1.465009], [9.466917, 0.0, 2.491086], [3.395917, 1.5035, 2.491086], [1.360398, 0.0, 3.20934], [7.431398, 1.5035, 3.20934], [5.142757, 0.0, 4.235416], [-0.928243, 1.5035, 4.235416], [8.968501, 0.0, 5.073379], [2.897501, 1.5035, 5.073379], [7.600909, 0.0, 1.789934], [1.529909, 1.5035, 1.789934], [3.226406, 0.0, 3.910492], [9.297406, 1.5035, 3.910492], [10.77971, 0.0, 1.168587], [4.70871, 1.5035, 1.168587], [0.047606, 0.0, 4.531839], [6.118606, 1.5035, 4.531839]]}, "structure_after_relaxing_A": {"symbols": ["O", "O", "O", "O", "O", "O", "O", "O", "O", "O", "O", "O", "In", "Al", "In", "Al", "Al", "Al", "Al", "Ga"], "cell": [[12.142, 0.0, 0.0], [0.0, 3.007, 0.0], [-1.261332, 0.0, 5.734313]], "positions": [[1.674779, -0.0, 0.559259], [8.09934, 1.5035, 0.595648], [5.511111, -0.0, 1.4244], [11.711842, 1.5035, 1.429217], [9.69498, 0.0, 2.617271], [3.263046, 1.5035, 2.265074], [1.18864, -0.0, 3.117682], [7.650609, 1.5035, 3.447327], [5.303041, 0.0, 4.248339], [-0.823317, 1.5035, 4.299639], [9.210798, 0.0, 5.166036], [2.843399, 1.5035, 5.206541], [7.617182, 0.0, 1.928846], [1.387344, 1.5035, 1.6888], [3.217961, -0.0, 3.828416], [9.508581, 1.5035, 4.028086], [10.824168, 0.0, 1.189706], [4.611473, 1.5035, 1.12225], [0.050267, -0.0, 4.540665], [6.261442, 1.5035, 4.639923]]}}], "superlattice": {"thicknesses_A": {"β-Al₀.₅Ga₁.₅O₃": 14.0, "β-Al₁.₂₅In₀.₅Ga₀.₂₅O₃": 14.3}, "atoms_held": [1, 4, 7, 10, 13, 16, 19, 21, 23, 25, 26, 28, 31, 34, 37, 39, 41, 44, 46, 48, 51, 53, 54, 56, 58, 60, 63, 66, 69, 72, 75, 78, 80, 82, 85, 88, 91, 93, 95, 98], "structure_before_relaxing_A": {"symbols": ["O", "O", "O", "O", "O", "O", "O", "O", "O", "O", "O", "O", "O", "O", "O", "O", "O", "O", "O", "O", "O", "O", "O", "O", "O", "O", "O", "O", "O", "O", "Al", "Al", "Al", "Ga", "Ga", "Ga", "Al", "Al", "Ga", "Ga", "Ga", "Ga", "Ga", "Ga", "Ga", "Ga", "Ga", "Ga", "Ga", "Ga", "O", "O", "O", "O", "O", "O", "O", "O", "O", "O", "O", "O", "O", "O", "O", "O", "O", "O", "O", "O", "O", "O", "O", "O", "O", "O", "O", "O", "O", "O", "In", "In", "Al", "Al", "In", "In", "In", "Al", "Al", "Al", "Al", "Al", "Al", "Al", "Al", "Al", "Al", "Ga", "Ga", "Ga"], "cell": [[12.142, 0.0, 0.0], [0.0, 3.007, 0.0], [5.49128, 0.0, 28.313225]], "positions": [[1.877135, 0.0, 0.618716], [12.620179, 0.0, 6.209693], [11.221223, 0.0, 11.80067], [7.864359, 1.5035, 0.645407], [6.465403, 1.5035, 6.236384], [5.066447, 1.5035, 11.827361], [5.711244, 0.0, 1.439078], [4.312288, 0.0, 7.030055], [2.913332, 0.0, 12.621032], [11.747509, 1.5035, 1.44477], [10.348553, 1.5035, 7.035747], [8.949597, 1.5035, 12.626724], [9.363548, 0.0, 2.403462], [7.964592, 0.0, 7.994439], [6.565636, 0.0, 13.585416], [3.390356, 1.5035, 2.484016], [1.9914, 1.5035, 8.074993], [12.734444, 1.5035, 13.66597], [1.379497, 0.0, 3.187515], [12.122541, 0.0, 8.778492], [7.352688, 1.5035, 3.106961], [5.953732, 1.5035, 8.697938], [5.0318, 0.0, 4.151899], [3.632844, 0.0, 9.742876], [11.137536, 1.5035, 4.146208], [9.73858, 1.5035, 9.737185], [8.865909, 0.0, 4.972262], [7.466953, 0.0, 10.563239], [2.878685, 1.5035, 4.94557], [13.621729, 1.5035, 10.536547], [7.536525, 0.0, 1.753501], [6.137569, 0.0, 7.344478], [4.738613, 0.0, 12.935455], [1.518086, 1.5035, 1.78047], [12.26113, 1.5035, 7.371447], [10.862174, 1.5035, 12.962424], [3.20652, 0.0, 3.837476], [13.949564, 0.0, 9.428453], [9.224958, 1.5035, 3.810507], [7.826002, 1.5035, 9.401484], [10.737857, 0.0, 1.147074], [9.338901, 0.0, 6.738051], [7.939945, 0.0, 12.329028], [4.699772, 1.5035, 1.14132], [3.300816, 1.5035, 6.732297], [14.04386, 1.5035, 12.323274], [12.147188, 0.0, 4.443904], [10.748232, 0.0, 10.034881], [6.043272, 1.5035, 4.449657], [4.644316, 1.5035, 10.040634], [9.688723, 0.0, 17.403858], [8.427391, 0.0, 23.138171], [3.971284, 1.5035, 17.440247], [14.851952, 1.5035, 23.17456], [13.525055, 0.0, 18.268999], [12.263723, 0.0, 24.003312], [7.583786, 1.5035, 18.273816], [6.322454, 1.5035, 24.008129], [5.566924, 0.0, 19.46187], [16.447592, 0.0, 25.196183], [11.27699, 1.5035, 19.109673], [10.015658, 1.5035, 24.843986], [10.463916, 0.0, 14.227968], [9.202584, 0.0, 19.962281], [7.941252, 0.0, 25.696594], [4.783885, 1.5035, 14.557613], [15.664553, 1.5035, 20.291926], [14.403221, 1.5035, 26.026239], [14.578317, 0.0, 15.358625], [13.316985, 0.0, 21.092938], [12.055653, 0.0, 26.827251], [8.451959, 1.5035, 15.409925], [7.190627, 1.5035, 21.144238], [5.929295, 1.5035, 26.878551], [6.344074, 0.0, 16.276322], [5.082742, 0.0, 22.010635], [15.96341, 0.0, 27.744948], [12.118675, 1.5035, 16.316827], [10.857343, 1.5035, 22.05114], [9.596011, 1.5035, 27.785453], [15.631126, 0.0, 18.773445], [14.369794, 0.0, 24.507758], [9.401288, 1.5035, 18.533399], [8.139956, 1.5035, 24.267712], [12.493237, 0.0, 14.938702], [11.231905, 0.0, 20.673015], [9.970573, 0.0, 26.407328], [6.641857, 1.5035, 15.138372], [5.380525, 1.5035, 20.872685], [16.261193, 1.5035, 26.606998], [6.696112, 0.0, 18.034305], [5.43478, 0.0, 23.768618], [12.625417, 1.5035, 17.966849], [11.364085, 1.5035, 23.701162], [9.325543, 0.0, 15.650951], [8.064211, 0.0, 21.385264], [6.802879, 0.0, 27.119577], [3.394718, 1.5035, 15.750209], [14.275386, 1.5035, 21.484522], [13.014054, 1.5035, 27.218835]]}, "structure_after_relaxing_A": {"symbols": ["O", "O", "O", "O", "O", "O", "O", "O", "O", "O", "O", "O", "O", "O", "O", "O", "O", "O", "O", "O", "O", "O", "O", "O", "O", "O", "O", "O", "O", "O", "Al", "Al", "Al", "Ga", "Ga", "Ga", "Al", "Al", "Ga", "Ga", "Ga", "Ga", "Ga", "Ga", "Ga", "Ga", "Ga", "Ga", "Ga", "Ga", "O", "O", "O", "O", "O", "O", "O", "O", "O", "O", "O", "O", "O", "O", "O", "O", "O", "O", "O", "O", "O", "O", "O", "O", "O", "O", "O", "O", "O", "O", "In", "In", "Al", "Al", "In", "In", "In", "Al", "Al", "Al", "Al", "Al", "Al", "Al", "Al", "Al", "Al", "Ga", "Ga", "Ga"], "cell": [[12.142, 0.0, 0.0], [0.0, 3.007, 0.0], [5.49128, 0.0, 28.313225]], "positions": [[1.771549, 0.0, 0.506599], [12.620179, 0.0, 6.209693], [11.172388, 0.0, 11.796652], [7.932745, 1.5035, 0.726895], [6.465403, 1.5035, 6.236384], [5.129234, 1.5035, 11.859539], [5.764251, 0.0, 1.425171], [4.312288, 0.0, 7.030055], [3.006024, -0.0, 12.69882], [11.724408, 1.5035, 1.486772], [10.348553, 1.5035, 7.035747], [8.907512, 1.5035, 12.562849], [9.389153, -0.0, 2.425929], [7.964592, 0.0, 7.994439], [6.660085, -0.0, 13.696118], [3.367623, 1.5035, 2.473332], [1.9914, 1.5035, 8.074993], [12.738959, 1.5035, 13.505748], [1.37192, 0.0, 3.163712], [12.122541, 0.0, 8.778492], [7.364023, 1.5035, 3.131838], [5.953732, 1.5035, 8.697938], [5.027093, 0.0, 4.122585], [3.632844, 0.0, 9.742876], [11.140268, 1.5035, 4.17832], [9.73858, 1.5035, 9.737185], [8.865909, 0.0, 4.972262], [7.438037, 0.0, 10.553285], [2.878685, 1.5035, 4.94557], [13.657767, 1.5035, 10.540982], [7.57457, -0.0, 1.826639], [6.137569, 0.0, 7.344478], [4.863604, -0.0, 13.007208], [1.502903, 1.5035, 1.698773], [12.26113, 1.5035, 7.371447], [10.778707, 1.5035, 12.940487], [3.174104, 0.0, 3.832372], [13.949564, 0.0, 9.428453], [9.256112, 1.5035, 3.826167], [7.826002, 1.5035, 9.401484], [10.746413, 0.0, 1.125001], [9.338901, 0.0, 6.738051], [7.911582, 0.0, 12.325339], [4.727679, 1.5035, 1.215203], [3.300816, 1.5035, 6.732297], [14.154011, 1.5035, 12.297578], [12.147188, 0.0, 4.443904], [10.739437, 0.0, 10.032476], [6.043272, 1.5035, 4.449657], [4.662343, 1.5035, 10.062524], [9.658888, 0.0, 17.403652], [8.427391, 0.0, 23.138171], [4.041571, 1.5035, 17.444534], [14.851952, 1.5035, 23.17456], [13.525055, 0.0, 18.268999], [12.256347, 0.0, 23.989123], [7.583786, 1.5035, 18.273816], [6.323536, 1.5035, 24.02398], [5.566924, 0.0, 19.46187], [16.439015, 0.0, 25.176087], [11.27699, 1.5035, 19.109673], [10.023635, 1.5035, 24.857716], [10.531274, -0.0, 14.34742], [9.202584, 0.0, 19.962281], [7.955945, 0.0, 25.695533], [4.763319, 1.5035, 14.360857], [15.664553, 1.5035, 20.291926], [14.382756, 1.5035, 26.020449], [14.651051, -0.0, 15.490807], [13.316985, 0.0, 21.092938], [12.095848, 0.0, 26.818657], [8.398015, 1.5035, 15.359437], [7.190627, 1.5035, 21.144238], [5.912675, 1.5035, 26.889291], [6.291173, 0.0, 16.248263], [5.082742, 0.0, 22.010635], [15.898994, 0.0, 27.644008], [12.098003, 1.5035, 16.361284], [10.857343, 1.5035, 22.05114], [9.615485, 1.5035, 27.812858], [15.631126, 0.0, 18.773445], [14.333302, 0.0, 24.505124], [9.401288, 1.5035, 18.533399], [8.15371, 1.5035, 24.270839], [12.6022, -0.0, 15.037871], [11.231905, 0.0, 20.673015], [10.000153, -0.0, 26.436479], [6.560449, 1.5035, 15.097997], [5.380525, 1.5035, 20.872685], [16.250526, 1.5035, 26.527013], [6.676718, 0.0, 18.023785], [5.43478, 0.0, 23.768618], [12.636498, 1.5035, 17.987571], [11.364085, 1.5035, 23.701162], [9.289892, -0.0, 15.666194], [8.064211, 0.0, 21.385264], [6.810953, 0.0, 27.091156], [3.51332, 1.5035, 15.712491], [14.275386, 1.5035, 21.484522], [13.031809, 1.5035, 27.286033]]}}, "run_times": ["r²SCAN relaxation of a strained layer in the DFT code, 2 runs (20 atoms): 17 to 54 s each on 16 vCPUs (AMD EPYC, Intel Xeon).", "r²SCAN bands and permittivity of a strained layer in the DFT code, 2 runs (20 atoms): 77 to 79 s each on 16 vCPUs (AMD EPYC).", "r²SCAN, HSE06, dielectric-dependent hybrid and spin–orbit levels of a strained layer in the DFT code, 2 runs (20 atoms): 54 to 61 s each on 16 vCPUs (AMD EPYC).", "r²SCAN relaxation of the superlattice (100 atoms): 112 s on 16 vCPUs (Intel Xeon)."]}